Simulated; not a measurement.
{"formula": "CrRhAs2", "space_group": "Pmn2_1", "property": "electric field gradients and quadrupole couplings", "method": {"name": "r²SCAN", "program": "dft", "known_error": "In our tests on 74 crystals, none a known magnet or with a U, 83 quadrupole couplings lay typically 10% from the measured ones, but small ones can be far off, and in four salts with nearly degenerate d orbitals Fe's Mössbauer splittings were mostly 1.6 to 3 times too large."}, "notes": ["The gradients are for atoms at rest. Vzz is the tensor's principal value of largest size. A coupling is the size of eQVzz/h, for the isotope's tabulated quadrupole moment Q (Stone, IAEA, INDC(NDS)-0833, 2021). A site's number counts its element's sites in the structure's order.", "The gradients are those of the magnetic state, whose order, uneven filling of the orbitals or slight distortion can give a site a gradient or an asymmetry that the structure's symmetry forbids. Where it makes a site's atoms differ, the largest is given. An NQR line leaves out the hyperfine field of that order, which would split it.", "The remaining notes are on the crystal's structure and ground state.", "r²SCAN puts the magnetic metals Cr, Fe and Co too low in energy beside many of their compounds, so one that has been made can seem unstable, most of all where that element is among its competing phases.", "r²SCAN can give a metal moments that are too large, or that the real one lacks, and can choose the wrong order."], "caution": "Some of these results are doubtful; see the notes after them.", "values": {"sites": {"Cr": {"Vzz_1e21_V_per_m2": -2.21, "asymmetry": 0.23, "isotope": "53Cr", "quadrupole_coupling_size_MHz": 8.02, "highest_NQR_line_MHz": 4.04}, "Rh": {"Vzz_1e21_V_per_m2": 0.97, "asymmetry": 0.85}, "As1": {"Vzz_1e21_V_per_m2": -4.78, "asymmetry": 0.22, "Vzz_axis": "towards a neighbouring Cr", "isotope": "75As", "quadrupole_coupling_size_MHz": 36.0, "highest_NQR_line_MHz": 18.1}, "As2": {"Vzz_1e21_V_per_m2": 16.3, "asymmetry": 0.93, "Vzz_axis": "at 88° to its shortest bond (to Cr)", "isotope": "75As", "quadrupole_coupling_size_MHz": 123, "highest_NQR_line_MHz": 69.7}}}, "structure": {"cell": {"a": 3.664, "b": 5.596, "c": 6.152}, "sites": [["Cr", "2a", 0, 0.2417, 0], ["Rh", "2a", 0, 0.7462, 0.0967], ["As", "2a", 0, 0.0605, 0.3795], ["As", "2a", 0, 0.5458, 0.7143]], "relaxed_in": "r²SCAN", "starting_structure": "a calculated one from the Open Quantum Materials Database"}, "ground_state": {"method": "r²SCAN", "program": "dft", "energy_above_hull_meV_per_atom": 28, "magnetic_order": "ferromagnetic"}, "notes_on_the_results": {"notes": ["By Löwdin's projections, As1's p orbital along the axis of Vzz holds 1.23 electrons, and the two across it 1.18 each on average; As2's p orbital along the axis of Vzz holds 1.05 electrons, and the two across it 1.26 each on average. These counts move charge from anions to cations, so they compare only between sites with like neighbours, and to about 0.03 electron. In our tests such counts followed large changes of a gradient, but not always those of about 10%.", "At Cr and Rh, a coarser mesh of k-points may change the gradient by up to a quarter, or by 0.04 × 10²¹ V/m² where it is small.", "Where the asymmetry is near 1, Vzz's sign and axis say little."]}, "run_times": {"this_property": ["r²SCAN single point with electric field gradients, 2 runs (8 atoms, spin-polarised): 92 s (1,456 k-points) and 2.4 min (3,080 k-points) on 16 vCPUs (AMD EPYC).", "r²SCAN single point (8 atoms, 672 k-points, spin-polarised): 52 s on 16 vCPUs (AMD EPYC).", "Together these used 77 vCPU-minutes."]}}